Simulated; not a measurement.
{"formula": "Li(NH3)BH4", "space_group": "Pnma", "property": "band gap under pressure", "method": {"name": "r²SCAN+rVV10, from cells of slightly less and more volume with the shape and atoms relaxed, at 0 K", "program": "dft", "known_error": "In our tests of r²SCAN on nine mostly stiff crystals without moments, the gap's dE/d ln V was on average 1.0 eV from the measured one and its dE/dP 7 meV per GPa, though a soft crystal's error per GPa can be many times that."}, "notes": ["Its molecules, chains or layers are only weakly bound to one another, so the modulus, and any slope per GPa, is rough.", "The remaining notes are on the crystal's structure and ground state.", "The gap in r²SCAN+rVV10 is typically 20 to 30% too narrow, by our tests."], "caution": "Some of these results are doubtful; see the notes after them.", "values": {"gap_slope_with_pressure_meV_per_GPa": 119, "gap_slope_with_log_volume_eV": -1.51, "least_direct_gap_slope_with_log_volume_eV": -1.51, "hydrostatic_bulk_modulus_GPa": 12.7}, "structure": {"cell": {"a": 5.673, "b": 4.392, "c": 14.001}, "sites": [["Li", "4c", 0.1235, 0.25, 0.0737], ["B", "4c", 0.0785, 0.25, 0.8998], ["N", "4c", 0.4235, 0.25, 0.15], ["H", "4c", 0.2629, 0.25, 0.9454], ["H", "4c", 0.3876, 0.25, 0.2212], ["H", "4c", 0.408, 0.25, 0.5459], ["H", "8d", 0.0291, 0.0666, 0.3616], ["H", "8d", 0.0714, 0.0261, 0.8487]], "relaxed_in": "r²SCAN+rVV10", "starting_structure": "a calculated one from the Materials Project"}, "ground_state": {"method": "r²SCAN+rVV10", "program": "dft", "energy_above_hull_meV_per_atom": 0, "band_gap_eV": 6.28, "magnetic_order": "none"}, "notes_on_the_results": {"notes": ["With 2% less and more volume (steps of 0.02 in ln V), and the shape and atoms relaxed, the pressure changes by +0.27 and −0.24 GPa, which is a bulk modulus of 12.7 GPa. Each 1% of volume changes a by 0.35%, b by 0.22% and c by 0.43%.", "The r²SCAN+rVV10 gap changes by +30 meV when squeezed and by −30 meV when stretched, so dE/d ln V is −1.51 eV and dE/dP is 118.7 meV per GPa.", "The gap stays direct, so the least direct gap has nearly the same slope.", "Its elastic constants didn't settle whether the structure is mechanically stable, and these results are for it with its symmetry kept."]}, "run_times": {"this_property": ["r²SCAN+rVV10 relaxation in a fixed cell, 8 runs (40 atoms, 112 k-points): from 10 s (1 step) to 19 s (5 steps) on 16 vCPUs (AMD EPYC), summing to 1.8 min.", "r²SCAN+rVV10 single point with band energies, 3 runs (40 atoms, 24 k-points): from 6 s (bands at 22 k-points) to 8 s (bands at 38 k-points) on 16 vCPUs (AMD EPYC), summing to 22 s.", "Together these used 35 vCPU-minutes."]}}